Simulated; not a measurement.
{"step": "Al(C2H5)Cl2* → Al(C2H5)Cl* + Cl*", "face": "Al₃Ti(110)", "about": "Part of a network of reactions for the thermal atomic layer deposition of Al3Ti on itself. The slab was cut from the crystal at rev-vdW-DF2's lattice (a = 3.833, c = 8.610 Å), and is 8.1 Å thick, with its lowest 57% of atoms held and Al outermost. In rev-vdW-DF2 it had the lowest surface energy of 23 endings of 9 low-index faces that aren't polar, each in its smallest cell, at chemical potentials midway between those of the film's equilibria with its two neighbouring solids. In rev-vdW-DF2's tests of this slab with Cl, CO and an adatom, a finer k-mesh than the energies' moved an energy of adsorption by up to 0.03 eV (1.9%), a wider cell (where the site was the same) by 0.007 eV (0.5%), and more held layers by 0.07 eV (4.5%), where the percentages are of those energies' mean size.", "method": "Plane-wave PAW DFT in our DFT code. rev-vdW-DF2 made the structures and vibrations, from starts that learned potentials proposed, and r²SCAN+rVV10, optB88-vdW and RPBE are single points on those structures. optB88-vdW is close kin to rev-vdW-DF2, so their agreement shows little, and RPBE has no dispersion, so it binds large fragments too weakly. A star marks what is adsorbed. Each fragment is alone in its cell on a clean face, where a film that grows is crowded and rough. Energies are electronic, with no zero-point energy unless they say so. The slab is Al66Ti18, with its lowest 48 atoms held, in a cell of 1.40 nm² by 25 Å, with a dipole correction. Its k-mesh is 2×2 shifted for structures and 3×3 shifted for energies, which are extrapolated from a Gaussian smearing of 0.2 eV. Each energy had a search for lower electronic states. rev-vdW-DF2's also tested for a magnet, and the other methods have spin only where it found one. Wavenumbers are with the slab held still, so by the reduced mass the stretch of a bond to one of its atoms is too low, by up to about half where that atom is much the lighter. Reactants and products are each at their lowest found, and apart, from runs that aren't among those timed here. Free molecules and solids were relaxed in rev-vdW-DF2 too, in cells and meshes of their own, and each method has one cutoff for them and the slab. Atoms count as bonded within 1.22 times the sum of their covalent radii plus 0.1 Å, and hollows of different stacking aren't told apart.", "search": "The learned potential PET-MAD began 18 scans and 40 guesses with the bonds half made, and refined the lowest, which it also tried at 24 other places. Another learned potential climbed from 32 copies of the lowest tops. DFT tried 4 of the lowest paths, and a lower one may exist. Moves between sites and conformers are taken to be faster than the step. One calculator jumped between all these structures, which is the likely cause of any warning on its trajectory's energy.", "known_errors": ["Against 15 barriers of small molecules on Ru, Rh, Ir and NiAl, derived from measurements (three are those of functionals that match molecular beams, one of them RPBE), the mean absolute error was 0.41 eV (46% of the mean size) in rev-vdW-DF2, 0.50 (55%) in r²SCAN+rVV10, 0.35 (39%) in optB88-vdW and 0.16 (18%) in RPBE. On average rev-vdW-DF2 put the 7 from the gas 0.56 eV (77%) too low, the 5 splittings on the surface 0.29 eV (31%) too low and the 3 recombinations 0.28 eV (22%) too high. In rev-vdW-DF2, 29 differences between them of over 0.2 eV (0.87 on average) were 58% off, and 86% had the right sign. So rev-vdW-DF2 missed our pass mark (0.2 eV and 25%, with differences under 50% off and 85% right in sign). RPBE met it. Trends between faces are barely tested. No measured case had a halogen, a precursor or a large ligand, or was on Mo or a silicide.", "In all 26 whole reactions that were checked against tabulated enthalpies (of metal halides, carbonyls and RuO₄), all four methods put the way from the gaseous precursor to the film too far uphill, by a mean 1.6 to 1.9 eV a molecule (47% to 57% of the mean size). Their spread doesn't show this error, and how it's shared among the steps is unknown.", "A random 162 steps were searched again on PET-MAD alone, about three times as hard and from another seed. In rev-vdW-DF2 its top was over 0.1 eV lower (about 14% of a typical barrier) in 24, and that much higher in 11. Only 10 of the lower ones were converged saddles that lead to the products, and those were at most 0.5 eV lower.", "As a test of the program alone, VASP made r²SCAN+rVV10 single points on the same structures for 1099 steps of smaller fragments without spin. Its barriers differed from our DFT code's by a mean 0.004 eV (0.6% of their mean size), and by at most 0.03."], "outcome": "The top is a saddle that was converged on DFT's forces, with a negative curvature along its mode. DFT relaxations from its two sides gave the structures before and after it. Those could stop at 0.05 eV/Å, so either may be a shelf and no true minimum.", "top_above_the_reactants_eV": {"rev-vdW-DF2": 0.21, "r²SCAN+rVV10": 0.24, "optB88-vdW": 0.21, "RPBE": 0.18, "range": "0.06 eV, 29% of their mean size (0.03 eV without RPBE)"}, "top_above_the_free_molecule_eV": {"rev-vdW-DF2": -1.62, "r²SCAN+rVV10": -1.69, "optB88-vdW": -1.61, "RPBE": -0.69, "range": "1.00 eV, 71% of their mean size (0.08 eV without RPBE)", "signs": "agree"}, "reaction_energy_eV": {"rev-vdW-DF2": 0.21, "r²SCAN+rVV10": 0.23, "optB88-vdW": 0.23, "RPBE": 0.11, "range": "0.12 eV, 62% of their mean size (0.02 eV without RPBE)", "signs": "agree"}, "rates": {"about": "By transition-state theory, at kT/h over the highest in free energy of the top and the two sides, with no tunnelling, diffusion or count of equivalent paths. Where two fragments meet, a constant is per site, and is to be multiplied by both coverages. The adsorbate's atoms vibrate harmonically on a rigid slab, with imaginary modes and those under 50 cm⁻¹ raised to that, which understates the entropy of what is loosely bound.", "°C": [200, 300, 400], "forward": {"rev-vdW-DF2_zero_point_change_to_the_top_eV": -0.01, "rev-vdW-DF2_prefactor_over_the_top_at_300_°C_per_s": "6.2e+12", "log10_rate_constant_per_s": {"rev-vdW-DF2": [10.7, 11.0, 11.3], "r²SCAN+rVV10": [10.4, 10.8, 11.1], "optB88-vdW": [10.6, 11.0, 11.3], "RPBE": [11.0, 11.3, 11.5], "range": [0.6, 0.5, 0.4], "range_without_RPBE": [0.3, 0.2, 0.2]}}, "backward": {"rev-vdW-DF2_zero_point_change_to_the_top_eV": 0.0, "rev-vdW-DF2_prefactor_over_the_top_at_300_°C_per_s": "2.2e+12", "log10_rate_constant_per_s": {"rev-vdW-DF2": [12.4, 12.4, 12.4], "r²SCAN+rVV10": [12.3, 12.3, 12.3], "optB88-vdW": [12.5, 12.5, 12.5], "RPBE": [11.6, 11.8, 11.8], "range": [0.9, 0.7, 0.7], "range_without_RPBE": [0.2, 0.2, 0.2]}}, "from_the_gas": {"about": "Of an ideal gas that is trapped at every collision, and then either leaves or takes this step, on 15 sites a nm².", "collisions_per_site_and_s_at_10_Pa": [7200.0, 6500.0, 6000.0], "log10_chance_per_collision": {"rev-vdW-DF2": [0.0, 0.0, 0.0], "r²SCAN+rVV10": [0.0, 0.0, 0.0], "optB88-vdW": [0.0, 0.0, 0.0], "RPBE": [0.0, -0.1, -0.3], "range": [0.0, 0.1, 0.3], "range_without_RPBE": [0.0, 0.0, 0.0]}}}, "in_rev-vdW-DF2": {"apart": {"Al(C2H5)Cl2*": "Al to 4 Al and 1 Ti; Cl to 1 Al (×2)", "Al(C2H5)Cl*": "Al to 4 Al and 1 Ti; Cl to 1 Al", "Cl*": "Cl to 2 Al"}, "along_the_path": {"before": {"eV_against_the_top_on_the_structures_mesh": -0.2, "parting_Al1–Cl10_Å": 2.45, "bonded": "Al to 4 Al and 1 Ti; Cl to 1 Al (×2)"}, "top": {"eV_against_the_top_on_the_structures_mesh": 0.0, "parting_Al1–Cl10_Å": 3.23, "bonded": "Al to 4 Al and 1 Ti; Cl to 1 Al; Cl to 2 Al"}, "after": {"eV_against_the_top_on_the_structures_mesh": -0.03, "parting_Al1–Cl10_Å": 3.63, "bonded": "Al to 4 Al and 1 Ti; Cl to 1 Al; Cl to 2 Al"}}, "at_the_top": {"bonds_to_the_slab_Å": {"Al1–Ti(s)": [2.69], "Al1–Al(s)": [2.9, 2.92, 2.96, 2.99], "Cl9–Al(s)": [2.36], "Cl10–Al(s)": [2.3, 2.78]}, "own_bonds_Å": {"Al1–C2": 1.99, "C2–C5": 1.54, "Al1–Cl9": 2.4}, "bader_charge_e": -1.32, "bader_charges_e": {"Al1": 1.09, "C2": -0.65, "C5": 0.03, "Cl9": -0.87, "Cl10": -0.83}, "work_function_eV": {"clean": 4.3, "with_it": 4.55}, "d_band_centre_of_the_bonded_atoms_when_clean_eV": 1.23, "largest_move_of_a_slab_atom_Å": 0.11, "wavenumbers_cm-1": "64i 38 54 59 66 83 104 147 167 198 230 237 262 288 576 606 893 930 973 1162 1204 1359 1386 1436 1451 2900 2910 2947 2966 2976", "structure_Å": "Al1 0.00 0.00 1.43; C2 0.97 -0.63 3.04; H3 1.20 -1.70 2.94; H4 0.26 -0.56 3.89; C5 2.25 0.17 3.33; H6 2.04 1.24 3.47; H7 2.75 -0.19 4.25; H8 2.98 0.08 2.51; Cl9 -1.39 1.69 2.41; Cl10 -2.39 -2.05 2.14; Ti(s) -0.06 -0.05 -1.26; Al(s) 1.32 2.11 -0.06; Al(s) -1.42 -2.21 0.06; Al(s) -1.49 2.13 0.09; Al(s) 1.32 -2.24 -0.06; Al(s) -4.17 -2.20 0.01"}}, "notes": ["No barrier was sought between the gas and its adsorbed state."], "run_times": ["a search for a fragment's poses with the learned potential PET-MAD (94 atoms): 607 s on 16 vCPUs (AMD EPYC).", "a search for a step's saddles with the learned potential PET-MAD (94 atoms): 686 s on 16 vCPUs (Intel Xeon).", "rev-vdW-DF2 search for a saddle and its ends in our DFT code, with the learned potential PET-MAD choosing the steps, 2 runs (94 atoms): 532 to 587 s each on 16 vCPUs (AMD EPYC, Intel Xeon).", "rev-vdW-DF2 relaxation of a slab in our DFT code (84 atoms): 22 s on 16 vCPUs (AMD EPYC).", "rev-vdW-DF2 single point on a slab in our DFT code, with a search for lower electronic states, 3 runs (84 to 94 atoms): 16 to 228 s each on 16 vCPUs (AMD EPYC).", "r²SCAN+rVV10 single point on a slab in our DFT code, with a search for lower electronic states, 2 runs (84 to 94 atoms): 87 to 303 s each on 16 vCPUs (AMD EPYC, Intel Xeon).", "optB88-vdW single point on a slab in our DFT code, with a search for lower electronic states, 2 runs (84 to 94 atoms): 23 to 43 s each on 16 vCPUs (AMD EPYC).", "RPBE single point on a slab in our DFT code, with a search for lower electronic states, 2 runs (84 to 94 atoms): 21 to 34 s each on 16 vCPUs (AMD EPYC).", "searches for saddles and their ends with a learned potential, and not DFT (94 atoms): 21 s on one shared H100.", "rev-vdW-DF2 force constants of an adsorbate by finite differences in our DFT code, 2 runs (94 atoms): 388 to 514 s each on 16 vCPUs (AMD EPYC)."]}